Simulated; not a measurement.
{"step": "cyclo[CCCH2CH2CHCHCH2CH]* + O* → cyclo[CCCH2CHCHCHCH2CH]* + OH*", "face": "Rh(211)", "about": "Part of a network of reactions for the thermal atomic layer deposition of Rh on itself. The slab was cut from the crystal at rev-vdW-DF2's lattice (a = 3.811 Å), and is 8.4 Å thick, with its lowest 50% of atoms held. It has (111) terraces three atoms wide, between (100) steps. In rev-vdW-DF2's tests of this slab with Cl, CO and an adatom, a finer k-mesh than the energies' moved an energy of adsorption by up to 0.02 eV (1.3%), a wider cell (where the site was the same) by 0.006 eV (0.4%), and more held layers by 0.03 eV (1.7%), where the percentages are of those energies' mean size. The clean slab has no moment in rev-vdW-DF2, but r²SCAN+rVV10 has a magnetic state that is 2 meV an atom lower, which isn't used.", "method": "Plane-wave PAW DFT in our DFT code. rev-vdW-DF2 made the structures and vibrations, from starts that learned potentials proposed, and r²SCAN+rVV10, optB88-vdW and RPBE are single points on those structures. optB88-vdW is close kin to rev-vdW-DF2, so their agreement shows little, and RPBE has no dispersion, so it binds large fragments too weakly. A star marks what is adsorbed. Each fragment is alone in its cell on a clean face, where a film that grows is crowded and rough. Energies are electronic, with no zero-point energy unless they say so. The slab is Rh72, with its lowest 36 atoms held, in a cell of 1.07 nm² by 25 Å, with a dipole correction. Its k-mesh is 2×2 shifted for structures and 3×3 for energies, which are extrapolated from a Gaussian smearing of 0.2 eV. Each energy had a search for lower electronic states. rev-vdW-DF2's also tested for a magnet, and the other methods have spin only where it found one. Wavenumbers are with the slab held still, so by the reduced mass the stretch of a bond to one of its atoms is too low, by up to about half where that atom is much the lighter. Reactants and products are each at their lowest found, and apart, from runs that aren't among those timed here. Atoms count as bonded within 1.22 times the sum of their covalent radii plus 0.1 Å, and hollows of different stacking aren't told apart.", "search": "The learned potential PET-MAD began 18 scans and 40 guesses with the bonds half made, and refined the lowest, which it also tried at 24 other places. Another learned potential climbed from 32 copies of the lowest tops. DFT tried 2 of the lowest paths, and a lower one may exist. Moves between sites and conformers are taken to be faster than the step. One calculator jumped between all these structures, which is the likely cause of any warning on its trajectory's energy.", "known_errors": ["Against 15 barriers of small molecules on Ru, Rh, Ir and NiAl, derived from measurements (three are those of functionals that match molecular beams, one of them RPBE), the mean absolute error was 0.41 eV (46% of the mean size) in rev-vdW-DF2, 0.50 (55%) in r²SCAN+rVV10, 0.35 (39%) in optB88-vdW and 0.16 (18%) in RPBE. On average rev-vdW-DF2 put the 7 from the gas 0.56 eV (77%) too low, the 5 splittings on the surface 0.29 eV (31%) too low and the 3 recombinations 0.28 eV (22%) too high. In rev-vdW-DF2, 29 differences between them of over 0.2 eV (0.87 on average) were 58% off, and 86% had the right sign. So rev-vdW-DF2 missed our pass mark (0.2 eV and 25%, with differences under 50% off and 85% right in sign). RPBE met it. Trends between faces are barely tested. No measured case had a halogen, a precursor or a large ligand, or was on Mo or a silicide.", "A random 162 steps were searched again on PET-MAD alone, about three times as hard and from another seed. In rev-vdW-DF2 its top was over 0.1 eV lower (about 14% of a typical barrier) in 24, and that much higher in 11. Only 10 of the lower ones were converged saddles that lead to the products, and those were at most 0.5 eV lower.", "As a test of the program alone, VASP made r²SCAN+rVV10 single points on the same structures for 1099 steps of smaller fragments without spin. Its barriers differed from our DFT code's by a mean 0.004 eV (0.6% of their mean size), and by at most 0.03."], "outcome": "The top is a saddle that was converged on DFT's forces, with a negative curvature along its mode. DFT relaxations from its two sides gave the structures before and after it. Those could stop at 0.05 eV/Å, so either may be a shelf and no true minimum.", "top_above_the_reactants_eV": {"rev-vdW-DF2": 1.49, "r²SCAN+rVV10": 1.51, "optB88-vdW": 1.52, "RPBE": 1.76, "range": "0.27 eV, 17% of their mean size (0.03 eV without RPBE)"}, "reaction_energy_eV": {"rev-vdW-DF2": -0.2, "r²SCAN+rVV10": -0.23, "optB88-vdW": -0.18, "RPBE": -0.13, "range": "0.10 eV, 54% of their mean size (0.05 eV without RPBE)", "signs": "agree"}, "rates": {"about": "By transition-state theory, at kT/h over the highest in free energy of the top and the two sides, with no tunnelling, diffusion or count of equivalent paths. Where two fragments meet, a constant is per site, and is to be multiplied by both coverages. The adsorbate's atoms vibrate harmonically on a rigid slab, with imaginary modes and those under 50 cm⁻¹ raised to that, which understates the entropy of what is loosely bound.", "°C": [200, 300, 400], "forward": {"rev-vdW-DF2_zero_point_change_to_the_top_eV": -0.17, "rev-vdW-DF2_prefactor_over_the_top_at_300_°C_per_s": "6.3e+12", "log10_rate_constant_per_s": {"rev-vdW-DF2": [-1.3, 1.2, 3.0], "r²SCAN+rVV10": [-1.6, 1.0, 2.8], "optB88-vdW": [-1.6, 1.0, 2.8], "RPBE": [-4.2, -1.2, 1.0], "range": [2.9, 2.4, 2.0], "range_without_RPBE": [0.3, 0.2, 0.2]}}, "backward": {"rev-vdW-DF2_zero_point_change_to_the_top_eV": -0.14, "rev-vdW-DF2_prefactor_over_the_top_at_300_°C_per_s": "4.4e+12", "log10_rate_constant_per_s": {"rev-vdW-DF2": [-3.9, -1.0, 1.1], "r²SCAN+rVV10": [-4.4, -1.4, 0.7], "optB88-vdW": [-3.9, -1.0, 1.0], "RPBE": [-6.0, -2.7, -0.4], "range": [2.1, 1.7, 1.5], "range_without_RPBE": [0.5, 0.4, 0.4]}}}, "in_rev-vdW-DF2": {"apart": {"cyclo[CCCH2CH2CHCHCH2CH]*": "C to 2 Rh (×2); C to 1 Rh (×3)", "O*": "O to 2 Rh", "cyclo[CCCH2CHCHCHCH2CH]*": "C to 2 Rh (×2); C to 1 Rh (×4)", "OH*": "O to 2 Rh"}, "along_the_path": {"before": {"eV_against_the_top_on_the_structures_mesh": -1.42, "parting_C6–H7_Å": 1.1, "forming_H7–O18_Å": 2.85, "bonded": "C to 2 Rh (×2); C to 1 Rh (×3); O to 2 Rh"}, "top": {"eV_against_the_top_on_the_structures_mesh": 0.0, "parting_C6–H7_Å": 1.38, "forming_H7–O18_Å": 1.2, "bonded": "C to 2 Rh (×2); C to 1 Rh (×3); O to 2 Rh"}, "after": {"eV_against_the_top_on_the_structures_mesh": -0.3, "parting_C6–H7_Å": 1.94, "forming_H7–O18_Å": 0.99, "bonded": "C to 2 Rh (×2); C to 1 Rh (×2); O to 2 Rh"}}, "at_the_top": {"bonds_to_the_slab_Å": {"C1–Rh(s)": [2.01, 2.38], "C2–Rh(s)": [2.07, 2.11], "C9–Rh(s)": [2.37], "C11–Rh(s)": [2.17], "C16–Rh(s)": [2.11], "O18–Rh(s)": [1.99, 2.03]}, "own_bonds_Å": {"C1–C2": 1.41, "C2–C3": 1.52, "C3–C6": 1.51, "C6–H7": 1.38, "C6–C9": 1.43, "C9–C11": 1.43, "C11–C13": 1.54, "C1–C16": 1.44, "C13–C16": 1.52, "H7–O18": 1.2}, "bader_charge_e": -0.94, "bader_charges_e": {"C1": -0.19, "C2": -0.2, "C3": 0.04, "C6": -0.13, "C9": -0.08, "C11": -0.09, "C13": 0.05, "C16": -0.08, "O18": -0.85}, "work_function_eV": {"clean": 5.15, "with_it": 4.32}, "d_band_centre_of_the_bonded_atoms_when_clean_eV": -1.75, "largest_move_of_a_slab_atom_Å": 0.16, "wavenumbers_cm-1": "1307i 98 123 141 198 215 246 264 312 325 336 390 392 407 463 522 588 598 672 705 751 767 813 823 870 878 919 958 985 994 1035 1096 1142 1168 1179 1209 1223 1238 1266 1293 1334 1368 1374 1389 1416 1452 2809 2868 2881 2962 2973 2995 2999 3023", "structure_Å": "C1 0.00 0.00 0.55; C2 1.37 -0.34 0.55; C3 2.17 -0.58 1.83; H4 1.78 0.11 2.60; H5 3.21 -0.26 1.66; C6 2.21 -2.02 2.30; H7 3.00 -2.67 1.38; H8 2.95 -2.21 3.10; C9 1.07 -2.89 2.33; H10 1.29 -3.92 2.63; C11 -0.31 -2.54 2.23; H12 -0.99 -3.36 2.50; C13 -0.83 -1.16 2.66; H14 -0.16 -0.75 3.44; H15 -1.80 -1.31 3.15; C16 -1.02 -0.15 1.55; H17 -1.63 0.73 1.78; O18 3.58 -3.41 0.64; Rh(s) -0.50 0.50 -1.34; Rh(s) -1.94 -1.26 0.02; Rh(s) 1.64 -1.22 -1.30; Rh(s) 1.94 1.33 -0.60; Rh(s) 0.15 -2.95 0.15; Rh(s) 3.72 -2.89 -1.32; Rh(s) 2.24 -4.73 0.00"}}, "run_times": ["a search for a fragment's poses with the learned potential PET-MAD (89 atoms): 685 s on 16 vCPUs (AMD EPYC).", "a search for a step's saddles with the learned potential PET-MAD (90 atoms): 842 s on 16 vCPUs (Intel Xeon).", "rev-vdW-DF2 search for a saddle and its ends in our DFT code, with the learned potential PET-MAD choosing the steps (90 atoms): 1,380 s on 16 vCPUs (Intel Xeon).", "rev-vdW-DF2 relaxation of a slab in our DFT code (72 atoms): 34 s on 16 vCPUs (AMD EPYC).", "rev-vdW-DF2 single point on a slab in our DFT code, with a search for lower electronic states, 3 runs (72 to 90 atoms): 25 to 363 s each on 16 vCPUs (AMD EPYC).", "r²SCAN+rVV10 single point on a slab in our DFT code, with a search for lower electronic states, 2 runs (72 to 90 atoms): 122 to 188 s each on 16 vCPUs (AMD EPYC).", "optB88-vdW single point on a slab in our DFT code, with a search for lower electronic states, 2 runs (72 to 90 atoms): 38 to 92 s each on 16 vCPUs (AMD EPYC).", "RPBE single point on a slab in our DFT code, with a search for lower electronic states, 2 runs (72 to 90 atoms): 29 to 112 s each on 16 vCPUs (AMD EPYC, Intel Xeon).", "searches for saddles and their ends with a learned potential, and not DFT (90 atoms): 23 s on one shared H100.", "rev-vdW-DF2 force constants of an adsorbate by finite differences in our DFT code, 3 runs (90 atoms): 596 to 2,675 s each on 16 vCPUs (AMD EPYC, Intel Xeon)."]}